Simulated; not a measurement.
{"formula": "WRuRhPt", "space_group": "Pmmm", "property": "orbital make-up of the electronic states", "method": {"name": "r²SCAN, with Löwdin's projections of the states", "program": "our DFT code", "known_error": "In our tests on 61 crystals, our DFT code and VASP agreed within 0.05 eV on a centre and 1 point on a share nine times in ten, but another choice of orbitals often changes a share by 10 to 60% of itself, and typically moves a centre by 0.1 eV, or by 0.3 for an early metal's d and 0.7 for a metal's p."}, "notes": ["Our DFT code projects the states on free atoms' orbitals, made orthogonal by Löwdin's method, and our own script averages over energy, so counts and shares are approximate.", "A shell's centre is the mean energy of the middle 80% of its filled states, over all its element's atoms, and its marks are the means around their 10% and 90% points. Its count includes its share of the bonds, so a formally empty shell has one too.", "Energies are from the Fermi level, and states are counted down to −12 eV, or −17 for W 5d. A shell may have gaps between its marks, so its centre is a mean and needn't be a level. Weight in a distant band can pull a mark far out, and the centre too.", "Densities of states are of both spins, and are converged to about 5%, except beside narrow peaks and in dips. Those at the Fermi level are averaged over about 0.1 eV, so beside a steep edge they take in its tail.", "The rest of the states lies in shells that aren't named, such as most elements' outer s, or in no orbital, as between the atoms. Most metals' empty p shells aren't projected on, so their neighbours' counts and shares take in part of that weight.", "These states are calculated without spin–orbit coupling, which would split Pt 5d and W 5d."], "values": {"filled_shells": {"W 5d": {"electrons_per_atom": 4.7, "centre_eV": -3.88, "lower_mark_eV": -6.6, "upper_mark_eV": -1.3}, "Ru 4d": {"electrons_per_atom": 7.3, "centre_eV": -3.16, "lower_mark_eV": -6.2, "upper_mark_eV": -0.9}, "Rh 4d": {"electrons_per_atom": 8.2, "centre_eV": -3.54, "lower_mark_eV": -6.3, "upper_mark_eV": -1.3}, "Pt 5d": {"electrons_per_atom": 8.8, "centre_eV": -4.73, "lower_mark_eV": -6.6, "upper_mark_eV": -1.9}}, "states_at_the_fermi_level_per_eV_per_atom": 0.76, "mean_states_per_eV_per_atom_in_ranges_from_the_fermi_level": {"−1.5 to 0 eV": 0.65, "−0.3 to 0 eV": 0.57, "0 to 0.3 eV": 0.92, "0 to 1.5 eV": 1.06}, "shares_at_the_fermi_level_percent": {"Ru 4d": 27, "W 5d": 27, "Rh 4d": 26, "Pt 5d": 16, "the rest": 3}, "states_at_the_fermi_level_per_eV_per_atom_of_its_element": {"W 5d": 0.83, "Ru 4d": 0.83, "Rh 4d": 0.78, "Pt 5d": 0.5}}, "structure": {"cell": {"a": 3.777, "b": 3.848, "c": 3.964}, "sites": [["W", "1a", 0, 0, 0], ["Ru", "1f", 0.5, 0.5, 0], ["Rh", "1d", 0.5, 0, 0.5], ["Pt", "1g", 0, 0.5, 0.5]], "relaxed_in": "r²SCAN", "starting_structure": "a calculated one from the Alexandria database"}, "ground_state": {"method": "r²SCAN", "program": "our DFT code", "energy_above_hull_meV_per_atom": 78, "magnetic_order": "none"}, "notes_on_the_results": {"notes": ["Within 1.5 eV of the Fermi level the density of states, per eV and atom and averaged over about 0.1 eV, is highest (1.29) at +0.85 eV. Within 1.5 eV of the Fermi level it is lowest (0.42) at −0.45 eV."]}, "run_times": {"this_property": ["Our DFT code, r²SCAN single point with density of states (4 atoms, 810 k-points, 17×17×17 k-mesh for the density of states): 82 s on 4 vCPUs (Intel Xeon)."]}}